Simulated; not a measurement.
{"formula": "Zr2PdAl3", "space_group": "R-3m", "property": "magnetic moments under pressure", "method": {"name": "r²SCAN, from cells of slightly less and more volume with the shape and atoms relaxed, at 0 K", "program": "dft", "known_error": "In our tests of r²SCAN on three strongly magnetic metals, the net moment's fall with pressure was within 12% of the measured one in two of them, but three times too small in YFe₂, and in 29 crystals whose d ln m/d ln V was 1 or more, another meta-GGA found no magnetic order in half, and typically differed by a factor of two in the rest."}, "notes": ["The remaining notes are on the crystal's structure and ground state.", "r²SCAN can give a metal moments that are too large, or that the real one lacks, and can choose the wrong order."], "structure": {"cell": {"a": 5.361, "c": 12.569}, "sites": [["Zr", "6c", 0, 0, 0.3775], ["Pd", "3a", 0, 0, 0], ["Al", "9d", 0.5, 0, 0.5]], "relaxed_in": "r²SCAN", "starting_structure": "a guess, made by putting other elements into another crystal's structure, and relaxing or resizing it with learned potentials"}, "values": {"log_moment_slope_with_log_volume": 0.9, "hydrostatic_bulk_modulus_GPa": 132}, "ground_state": {"method": "r²SCAN", "program": "dft", "energy_above_hull_meV_per_atom": 0, "magnetic_order": "ferromagnetic"}, "notes_on_the_results": {"notes": ["With 2% less and more volume (steps of 0.02 in ln V), and the shape and atoms relaxed, in the same magnetic order, the pressure changes by +2.75 and −2.53 GPa, which is a bulk modulus of 132 GPa. Each 1% of volume changes a by 0.36% and c by 0.29%.", "The integral of the spin density's size, which is 0.31 μB per atom, changes by −1.81% when squeezed and by +1.81% when stretched, so d ln m/d ln V is 0.90. The net moment changes by −0.026 and +0.025 μB per formula unit."]}, "run_times": {"this_property": ["r²SCAN relaxation in a fixed cell, 5 runs (6 atoms, 1,024 k-points, spin-polarised): from 8 s (3 steps) to 26 s (1 step) on 16 vCPUs, summing to 76 s."]}}